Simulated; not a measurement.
{"formula": "Ba2YAlS5", "space_group": "Cmc2_1", "property": "lattice thermal conductivity", "of": {"temperature_K": 600}, "method": {"name": "the phonons' Boltzmann equation with three-phonon, four-phonon and isotope scattering, and wave-like tunnelling between branches, on forces from r²SCAN+rVV10", "program": "The DFT code, phono3py 4.13 and FourPhonon 1.3, with our own scripts for the force constants", "known_error": "In our test of r²SCAN near 300 K on 44 crystals that are bonded in three dimensions, it lay typically 13% above single crystals' measured values and 50% above polycrystals', and one in ten was off by a factor of 2."}, "notes": ["The crystal is taken as perfectly ordered, and any mixing of its elements on one kind of site, as in a solid solution, would usually lower the conductivity, and greatly if their masses differ widely.", "The conductivity is a mean over directions, for the perfect lattice as it is at 0 K, whether or not that survives to this temperature.", "The force constants were fitted to the forces in 78 randomly displaced supercells, with Born charges found by perturbation theory with r²SCAN.", "The strongest bonds set the cubic forces' share, which says little of a loosely held atom.", "The carriers' medians are weighted by the heat that each mode carries, and that of the free path needn't be the product of the other two. These medians follow whichever modes still carry the heat, so more scattering can raise them.", "The carriers' speed along a direction is only its part that way, and the figures that name no direction are of the mean.", "Branches are counted from the lowest at each wavevector.", "The phonons' mesh has 390 wavevectors, and a listed mode's share of the heat is that of all its equivalent wavevectors together. The modes nearest Γ also stand for the longer waves that the mesh misses, so their shares, and those of the lowest frequencies, depend on the mesh.", "Tunnelling between branches is in the conductivity, and is left out of the shares of the heat and of the medians.", "An element's sites are numbered in the order in which the structure lists them.", "Wavevectors q are in the reciprocal axes of the conventional cell. After ≡ comes the shortest equivalent one.", "The remaining notes are on the crystal's structure and ground state.", "The gap in r²SCAN+rVV10 is typically 20 to 30% too narrow, by our tests."], "structure": {"cell": {"a": 4.031, "b": 17.928, "c": 12.94}, "sites": [["Ba", "4a", 0, 0.1174, 0], ["Ba", "4a", 0, 0.1299, 0.3568], ["Y", "4a", 0, 0.2037, 0.6562], ["Al", "4a", 0, 0.4431, 0.258], ["S", "4a", 0, 0.042, 0.6654], ["S", "4a", 0, 0.2963, 0.0182], ["S", "4a", 0, 0.3196, 0.3042], ["S", "4a", 0, 0.349, 0.6761], ["S", "4a", 0, 0.498, 0.9069]], "relaxed_in": "r²SCAN+rVV10", "starting_structure": "a calculated one from the Alexandria database"}, "values": {"conductivity_W_per_m_K": 1.4, "conductivity_by_axis_W_per_m_K": {"a": 2.4, "b": 0.79, "c": 1.1}, "isotopically_pure_conductivity_W_per_m_K": 1.4, "conductivity_in_100_nm_grains_W_per_m_K": 1.2, "conductivity_by_axis_within_one_100_nm_grain_W_per_m_K": {"a": 2.0, "b": 0.58, "c": 0.82}, "frequency_below_which_heat_is_carried_in_100_nm_grains_cm-1": {"50%": 55, "90%": 176}, "percent_of_heat_by_the_lowest_three_branches_in_100_nm_grains": 45, "lattice_thermal_diffusivity_mm2_per_s": 0.92, "isochoric_heat_capacity_MJ_per_m3_K": 1.56, "heat_carriers": {"median_free_path_nm": 13, "median_speed_km_per_s": 2.1, "median_lifetime_ps": 6.0, "percent_of_heat_capacity_that_carries_half_the_heat": 1.0}, "heat_carriers_along_the_best_direction": {"median_speed_km_per_s": 1.7, "median_lifetime_ps": 4.1, "percent_of_heat_capacity_that_carries_half_the_heat": 1.8}, "heat_carriers_along_the_worst_direction": {"median_speed_km_per_s": 2.0, "median_lifetime_ps": 13, "percent_of_heat_capacity_that_carries_half_the_heat": 0.12}, "frequency_below_which_heat_is_carried_cm-1": {"50%": 43, "90%": 146}, "percent_of_heat_by_frequency_cm-1": {"0 to 50": 57, "50 to 100": 23, "100 to 150": 10, "150 to 200": 3, "200 to 250": 1, "250 to 300": 1, "over 300": 5}, "percent_of_heat_by_branch": {"1": 19, "2": 17, "3": 19, "4": 6, "5": 3, "6": 2, "7 to 54": 33}, "modes_that_carry_the_most_heat": [{"branch": 3, "at": "q = (1/13, 0, 0)", "equivalent_wavevectors": 2, "frequency_cm-1": 32, "speed_km_per_s": 4.8, "lifetime_ps": 23, "percent_of_heat": 4.0}, {"branch": 3, "at": "q = (0, 0, 1/5)", "equivalent_wavevectors": 2, "frequency_cm-1": 21, "speed_km_per_s": 3.9, "lifetime_ps": 31, "percent_of_heat": 2.6}, {"branch": 1, "at": "q = (1/13, 0, 1/5)", "equivalent_wavevectors": 4, "frequency_cm-1": 20, "speed_km_per_s": 2.5, "lifetime_ps": 34, "percent_of_heat": 2.5}, {"branch": 3, "at": "q = (1/13, 1/3, 0)", "equivalent_wavevectors": 4, "frequency_cm-1": 42, "speed_km_per_s": 4.3, "lifetime_ps": 10, "percent_of_heat": 2.3}, {"branch": 3, "at": "q = (0, 1/3, 1/5)", "equivalent_wavevectors": 4, "frequency_cm-1": 33, "speed_km_per_s": 3.6, "lifetime_ps": 15, "percent_of_heat": 2.3}, {"branch": 1, "at": "q = (1/13, 0, 0)", "equivalent_wavevectors": 2, "frequency_cm-1": 18, "speed_km_per_s": 2.8, "lifetime_ps": 37, "percent_of_heat": 2.2}, {"branch": 2, "at": "q = (1/13, 1/3, 1/5)", "equivalent_wavevectors": 8, "frequency_cm-1": 26, "speed_km_per_s": 2.4, "lifetime_ps": 18, "percent_of_heat": 2.1}, {"branch": 3, "at": "q = (0, 1/3, 0)", "equivalent_wavevectors": 2, "frequency_cm-1": 24, "speed_km_per_s": 3.7, "lifetime_ps": 21, "percent_of_heat": 2.1}], "heat_capacity_weighted_anharmonic_linewidth_percent_of_frequency": 3.1, "cubic_forces_at_classical_thermal_displacements_percent_of_harmonic": 27, "four_phonon_percent_of_heat_carrying_phonons_scattering": 12, "tunnelling_percent_of_conductivity": 12}, "ground_state": {"method": "r²SCAN+rVV10", "program": "dft", "energy_above_hull_meV_per_atom": 24, "magnetic_order": "none"}, "notes_on_the_results": {"notes": ["The conductivity would be 14% higher without four-phonon scattering, and 2% lower in the relaxation-time approximation.", "Our own correction for the longest sound waves, which phono3py's mesh samples poorly, gives 12% of the conductivity.", "The grains' walls are taken to scatter every phonon. The conductivity in grains includes 0.17 W/(m K) of tunnelling, which was calculated again with the walls' scattering added to the modes' widths. The values by axis within one grain include tunnelling.", "Tunnelling isn't calculated again for the mean values without four-phonon scattering and with one isotope of each element, but is held at 0.17 W/(m K).", "By the fitted force constants, the lowest optical mode at Γ is 46 cm⁻¹, with 49% of its kinetic energy on Ba (29% on Ba1 and 20% on Ba2), 32% on S (13% on S1) and 14% on Y; and the lowest mode of the waves that double the cell, at the zone-boundary point q = (1, 0, 0) ≡ (0, 1, 0), is 28 cm⁻¹, moving the atoms mostly along c, with 62% of its kinetic energy on Ba (36% on Ba2 and 26% on Ba1), 19% on S and 18% on Y. Under 40 cm⁻¹ the fit can be off by tens of cm⁻¹, and can hide a weak instability. A mode can be low because its atoms are heavy, so these shares needn't show which atom is held most loosely.", "A separate calculation of its harmonic spectrum, by frozen waves, found no imaginary mode at its own wavevectors."]}, "run_times": {"this_property": ["Drawing of randomly displaced supercells: 2 s on 4 vCPUs (AMD EPYC).", "r²SCAN+rVV10 single point, 82 runs: from 8 s (72 atoms, 4 k-points) to 41 s (90 atoms, 12 k-points) on 16 vCPUs (AMD EPYC), summing to 25 min.", "r²SCAN DFPT permittivity and Born charges with their ground state (18 atoms, 40 k-points, further k-points of its own for the field's response): 29 s on 16 vCPUs (AMD EPYC).", "phono3py and FourPhonon, phonon Boltzmann transport with three-phonon scattering and randomly sampled four-phonon processes, after a fit of force constants to given forces (18 atoms, 390 three-phonon q-points): 4.0 min on 16 vCPUs (AMD EPYC).", "Together these used 7.9 vCPU-hours."]}}